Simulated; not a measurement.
{"series": "Loss of CO from M(allyl)(CO)3 as a neutral molecule, in the gas", "what_changes": "the central atom, M", "about": "These values are gathered from the members' own records, and the series may have further members that aren't given here. A pair of members is compared in the methods that have both. The methods disagree on it if two put it in opposite orders, each by more than any stated margin, and it's otherwise too close to tell if one is within that margin. Signs are counted likewise. A percentage is null where the mean size is within the margin. Agreement between methods doesn't show that they're right.", "quantities": [{"quantity": "the reaction's enthalpy at 298 K, in kJ/mol", "methods_and_checks": ["Single points, in Gaussian bases, on PBE0-D3(BJ) structures, with shared vibrational and spin–orbit terms. CCSD(T) is in a triple-zeta basis, with MP2's correction to quadruple zeta. A member may never have been made. The check that follows covers only the members that are marked as within it. On 25 measured binding enthalpies of neutral ligands (mostly CO on transition metals, and amines and ethers on group 13), ωB97M-V is off by a mean of 13 kJ/mol (12%), and misses the marks that were set beforehand."], "members": [{"member": "Co(allyl)(CO)3", "note": "It's within the check. CCSD(T) is unsure for Co(allyl)(CO)3, whose T1 diagnostic is 0.050. CCSD(T) is unsure for Co(allyl)(CO)2, whose T1 diagnostic is 0.051.", "ωB97M-V": 85.2, "PBE0-D3(BJ)": 103.1, "r²SCAN-D4": 132.4, "ωB97M(2)": 156.4, "CCSD(T)": 107.9}, {"member": "Rh(allyl)(CO)3", "ωB97M-V": 29.5, "PBE0-D3(BJ)": 49.2, "r²SCAN-D4": 62.4, "ωB97M(2)": 51.7, "CCSD(T)": 40.4}, {"member": "Ir(allyl)(CO)3", "ωB97M-V": 64.6, "PBE0-D3(BJ)": 86.1, "r²SCAN-D4": 93.0, "ωB97M(2)": 76.0, "CCSD(T)": 61.7}], "agreement": {"margin": 4.0, "all methods": {"on_each_member's_sign": {"agree": 3, "disagree": 0}, "on_each_pair's_order": {"agree": 3, "disagree": 0}}, "PBE0-D3(BJ) against ωB97M-V": {"on_each_member's_sign": {"agree": 3, "disagree": 0}, "on_each_pair's_order": {"agree": 3, "disagree": 0}, "mean_difference": 19.7, "mean_absolute_difference_as_percent_of_the_mean_size": 33.0, "mean_absolute_difference_in_changes_between_members_as_percent_of_their_mean_size": 6.5}, "r²SCAN-D4 against ωB97M-V": {"on_each_member's_sign": {"agree": 3, "disagree": 0}, "on_each_pair's_order": {"agree": 3, "disagree": 0}, "mean_difference": 36.2, "mean_absolute_difference_as_percent_of_the_mean_size": 60.5, "mean_absolute_difference_in_changes_between_members_as_percent_of_their_mean_size": 33.8}, "ωB97M(2) against ωB97M-V": {"on_each_member's_sign": {"agree": 3, "disagree": 0}, "on_each_pair's_order": {"agree": 3, "disagree": 0}, "mean_difference": 34.9, "mean_absolute_difference_as_percent_of_the_mean_size": 58.4, "mean_absolute_difference_in_changes_between_members_as_percent_of_their_mean_size": 107.4}, "CCSD(T) against ωB97M-V": {"on_each_member's_sign": {"agree": 3, "disagree": 0}, "on_each_pair's_order": {"agree": 3, "disagree": 0}, "mean_difference": 10.2, "mean_absolute_difference_as_percent_of_the_mean_size": 20.4, "mean_absolute_difference_in_changes_between_members_as_percent_of_their_mean_size": 46.0}}}, {"quantity": "the length of the bond that breaks, in Å", "methods_and_checks": ["Relaxed in PBE0-D3(BJ), in the DFT code. On 33 measured gas-phase bond lengths, PBE0-D3(BJ) is off by a mean of 0.009 Å (0.5%), and passes the marks that were set beforehand."], "members": [{"member": "Co(allyl)(CO)3", "PBE0-D3(BJ)": 1.797}, {"member": "Rh(allyl)(CO)3", "PBE0-D3(BJ)": 1.985}, {"member": "Ir(allyl)(CO)3", "PBE0-D3(BJ)": 1.936}]}]}